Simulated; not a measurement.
{"formula": "Hf3Fe2Zn3", "space_group": "P-62m", "property": "plasma frequency and Fermi velocity", "method": {"name": "r²SCAN", "program": "The DFT code and BoltzTraP2 26.3.1", "known_error": "In our tests on 28 metals, its plasma frequencies missed the measured ones by 13% in the median and were mostly too high, most of all in the magnets Fe and FeSn, at 1.7 and 2.6 times the measured."}, "notes": ["BoltzTraP2 interpolated the bands from 140 irreducible k-points. The sums over the Fermi surface are at 300 K, without spin–orbit coupling. The plasma frequency is Drude's, unscreened. All electrons are taken to have one mean free path λ, which isn't calculated. Correlations that make electrons heavier are left out.", "These are the figures of the magnetic order that is given, and can change much with that order.", "The remaining notes are on the crystal's structure and ground state.", "r²SCAN puts the magnetic metals Cr, Fe and Co too low in energy beside many of their compounds, so one that has been made can seem unstable, most of all where that element is among its competing phases.", "r²SCAN can give a metal moments that are too large, or that the real one lacks, and can choose the wrong order."], "values": {"plasma_frequency_eV": 3.47, "rms_fermi_velocity_1e5_m_per_s": 3.7, "resistivity_times_mean_free_path_1e-16_ohm_m2": 17.4, "lowest_plasma_frequency_eV": 1.98, "highest_plasma_frequency_eV": 5.31, "resistivity_times_mean_free_path_along_best_axis_1e-16_ohm_m2": 7.9, "resistivity_times_mean_free_path_along_worst_axis_1e-16_ohm_m2": 43.6, "spin_polarisation_of_current_percent": 35}, "structure": {"cell": {"a": 6.616, "c": 3.49}, "sites": [["Hf", "3f", 0.4094, 0, 0], ["Fe", "2d", "1/3", "2/3", 0.5], ["Zn", "3g", 0.7672, 0, 0.5]], "relaxed_in": "r²SCAN", "starting_structure": "a calculated one from the Alexandria database"}, "ground_state": {"method": "r²SCAN", "program": "dft", "energy_above_hull_meV_per_atom": 142, "magnetic_order": "ferromagnetic"}, "notes_on_the_results": {"notes": ["The plasma frequency is 1.98 eV in the ab plane and 5.31 along c, with a root mean square of 3.47.", "The resistivity times λ is 43.6 × 10⁻¹⁶ Ω m² in the ab plane and 7.90 along c, with a harmonic mean of 17.4.", "The mean plasma frequency is 2.85 eV for the majority spin and 1.98 eV for the minority spin, which add in squares. In these sums the two spins have 0.30 and 0.25 states per eV and atom, with root-mean-square velocities of 4.11 and 3.13 × 10⁵ m/s. With one relaxation time, the current's spin polarisation is 35%, in favour of the majority spin."]}, "run_times": {"this_property": ["r²SCAN single point with band energies, 3 runs (8 atoms, 896 k-points, spin-polarised): from 17 s (bands at 56 k-points) to 48 s (bands at 320 k-points) on 16 vCPUs (AMD EPYC), summing to 92 s.", "BoltzTraP2, band interpolation and Boltzmann transport, 2 runs (8 atoms): 5 s (13 bands, 56 irreducible k-points) and 7 s (14 bands, 140 irreducible k-points) on 4 vCPUs (AMD EPYC).", "Together these used 25 vCPU-minutes."]}}